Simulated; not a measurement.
{"formula": "MgHg4Te5", "space_group": "I-4m2", "property": "Seebeck coefficient against doping and temperature", "of": {"carriers": "electrons"}, "method": {"name": "Boltzmann equation at a constant relaxation time, on r²SCAN's bands with spin–orbit coupling and without rVV10", "program": "The DFT code and BoltzTraP2 26.3.1", "known_error": "In our tests on six undoped semimetals at 300 K, it had the wrong sign in four, and missed the measured coefficients by 9 to 177 μV/K. In later tests with the DFT code on ScAs and WSi₂, whose bands overlap by over 1 eV, it had the right signs, and missed their small coefficients by up to 7 μV/K. In our tests on 18 doped crystals with gaps under 1 eV in r²SCAN, it missed 76 measured coefficients by 24 μV/K in the median, and nine in ten by under 100. Our checks add no k-points between the lines that a note describes, so a value can occasionally be off by several times what they show, above all where many bands cross near an edge, as in a supercell."}, "notes": ["The undoped values hang on the gap, and the coefficient above all on the assumption that electrons and holes have the same relaxation time.", "Each mass is that of one parabolic band with as many electrons and the same conductivity or Seebeck coefficient. Those are of the electrons alone, and count the undoped crystal's own among them.", "The values without an axis are for grains of all orientations side by side.", "While one sign of carrier conducts, the coefficient depends on how the relaxation time changes with energy, and not on its length. The second set of values has scattering in proportion to the density of states, which in doped crystals missed measurements by more, nearly always falling short, and sometimes had the wrong sign.", "Doping only moves the Fermi level in the static crystal's bands, which is crude at 10²¹ per cm³. Phonon drag and polarons are left out, and whether the crystal can be so doped or so heated isn't calculated.", "The remaining notes are on the crystal's structure and ground state.", "With spin–orbit coupling a gap in r²SCAN+rVV10 is usually too narrow, so it needn't be nearer the real one than the gap without."], "caution": "Some of these results are doubtful; see the notes after them.", "structure": {"cell": {"a": 4.612, "c": 32.401}, "sites": [["Mg", "2a", 0, 0, 0], ["Hg", "4e", 0, 0, 0.1996], ["Hg", "4e", 0, 0, 0.401], ["Te", "2c", 0, 0.5, 0.25], ["Te", "4f", 0, 0.5, 0.0481], ["Te", "4f", 0, 0.5, 0.6493]], "relaxed_in": "r²SCAN+rVV10", "starting_structure": "a calculated one from the Materials Project"}, "values": {"net_doping_per_cm3": [1e+18, 1e+19, 1e+20, 1e+21], "seebeck_coefficient_microvolt_per_K": {"300 K": [-84, -42, null, null], "600 K": [-81, -81, null, null], "900 K": [-74, -94, null, null]}, "seebeck_coefficient_with_scattering_by_density_of_states_microvolt_per_K": {"300 K": [-28, 0, null, null], "600 K": [-34, -5, null, null], "900 K": [-32, -15, null, null]}, "seebeck_coefficient_by_axis_microvolt_per_K": {"a": {"300 K": [-82, -42, null, null], "600 K": [-75, -81, null, null], "900 K": [-66, -92, null, null]}, "c": {"300 K": [-90, -43, null, null], "600 K": [-95, -83, null, null], "900 K": [-97, -99, null, null]}}, "conductivity_over_relaxation_time_1e18_per_ohm_m_s": {"300 K": [0.64, 2.8, null, null], "600 K": [1.3, 2.7, null, null], "900 K": [2.2, 3.0, null, null]}, "conductivity_over_relaxation_time_by_axis_1e18_per_ohm_m_s": {"a": {"300 K": [0.7, 3.0, null, null], "600 K": [1.4, 2.9, null, null], "900 K": [2.4, 3.2, null, null]}, "c": {"300 K": [0.52, 2.5, null, null], "600 K": [1.1, 2.3, null, null], "900 K": [1.8, 2.5, null, null]}}, "undoped_seebeck_coefficient_microvolt_per_K": {"300 K": -76, "600 K": -73, "900 K": -70}, "undoped_seebeck_coefficient_with_scattering_by_density_of_states_microvolt_per_K": {"300 K": -54, "600 K": -39, "900 K": -34}, "undoped_seebeck_coefficient_by_axis_microvolt_per_K": {"a": {"300 K": -75, "600 K": -66, "900 K": -60}, "c": {"300 K": -79, "600 K": -91, "900 K": -95}}, "undoped_conductivity_over_relaxation_time_1e18_per_ohm_m_s": {"300 K": 0.42, "600 K": 1.2, "900 K": 2.1}, "undoped_conductivity_over_relaxation_time_by_axis_1e18_per_ohm_m_s": {"a": {"300 K": 0.47, "600 K": 1.3, "900 K": 2.3}, "c": {"300 K": 0.33, "600 K": 0.97, "900 K": 1.8}}, "undoped_carriers_of_each_sign_per_cm3": {"300 K": 6.5e+17, "600 K": 2.9e+18, "900 K": 7.2e+18}, "fermi_level_above_the_conduction_band_bottom_eV": {"300 K": [0.1, 0.28, null, null], "600 K": [0.14, 0.26, null, null], "900 K": [0.19, 0.26, null, null]}, "conductivity_mass_in_electron_masses": {"300 K": [0.053, 0.099, null, null], "600 K": [0.079, 0.11, null, null], "900 K": [0.11, 0.12, null, null]}, "seebeck_mass_in_electron_masses": {"300 K": [0.038, 0.066, null, null], "600 K": [0.052, 0.069, null, null], "900 K": [0.069, 0.078, null, null]}, "highest_power_factor_over_relaxation_time_1e10_W_per_m_K2_s": {"300 K": 0.52, "600 K": 1.9, "900 K": 3.7}, "doping_at_that_power_factor_per_cm3": {"300 K": 6e+18, "600 K": 2e+19, "900 K": 4e+19}, "seebeck_coefficient_at_that_power_factor_microvolt_per_K": {"300 K": -51, "600 K": -67, "900 K": -74}, "gap_of_these_bands_eV": 0.0}, "ground_state": {"method": "r²SCAN+rVV10", "program": "dft", "energy_above_hull_meV_per_atom": 7, "magnetic_order": "none"}, "notes_on_the_results": {"notes": ["The undoped crystal's own electrons and holes change the coefficient by 10 μV/K or more up to 10¹⁸ per cm³ at 300 K, up to 10¹⁸ at 600 K and up to 10¹⁹ at 900 K, and the second set's often at heavier doping and lower temperature too. Those values hang on the gap, and on giving electrons and holes the same relaxation time. r²SCAN can close a real gap. HSE06 gives these bands a gap of 0.22 eV.", "The bands have next to no gap or overlap, against a gap of 0.13 eV without spin–orbit coupling. A narrow gap or an overlap can change much with the method, and these results with it.", "The sums count the calculated bands' states within 1.2 eV of the band edges, with BoltzTraP2's limit on the Fermi function's argument (fd._FD_XMAX) set to 60. For the second set, our script finds the mean squared velocity at each energy in bins of 0.005 meV, on up to eight randomly shifted k-meshes.", "BoltzTraP2 interpolated the bands from 315 k-points that symmetry leaves distinct, and misses further points near the edges by about 1 meV. The crystal's lattice planes lie up to 16.2 Å apart, so each k-point near a band edge was put on a line of 16 across the zone, at right angles to those planes. As a check, the sums were repeated with lines of half as many, and with a Fourier series that is smoother from one line to the next, and on a coarser mesh of the interpolated bands, each time with other random shifts. That changes the given tables of Seebeck coefficients and conductivities by 1% or less, with a coefficient's size taken as at least 86 μV/K and at most 500.", "A null Seebeck coefficient at one doping is where the Fermi level would lie over 0.5 eV beyond the gap, which wasn't calculated.", "The highest power factor is sought among the dopings of 10¹⁷ to 10²¹ per cm³ that give the coefficient the carriers' own sign, and leave the Fermi level within 0.5 eV of the gap. At 300, 600 and 900 K its coefficient is under 100 μV/K in size, so the carriers' own conduction of heat would leave a poor thermoelectric.", "The remaining notes are on the crystal's structure and ground state.", "In r²SCAN+rVV10, a gap as narrow as this crystal's is often half the real one, or less."]}, "run_times": {"this_property": ["r²SCAN single point, 2 runs (10 atoms): 9 s (25 k-points) and 22 s (128 k-points) on 4 vCPUs (AMD EPYC).", "r²SCAN single point with band energies, 3 runs (10 atoms, 81 k-points): from 16 s (bands at 3 k-points) to 40 s (bands at 53 k-points) on 4 vCPUs (AMD EPYC), summing to 72 s.", "r²SCAN+SOC single point with band energies, 4 runs (10 atoms, 81 k-points): from 24 s (bands at 21 k-points) to 57 s (bands at 59 k-points) on 16 vCPUs (AMD EPYC), summing to 2.5 min.", "r²SCAN+SOC single point with band energies (10 atoms, 81 k-points, bands at 201 k-points): 3.4 min on 16 vCPUs (Intel Xeon).", "BoltzTraP2, band interpolation and Boltzmann transport, 4 runs (10 atoms, 12 bands): from 17 s to 34 s (both of those: 315 irreducible k-points) on 4 vCPUs (AMD EPYC), summing to 91 s.", "Together these used 1.8 vCPU-hours."]}}